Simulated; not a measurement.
{"formula": "Mg8RhGa2", "space_group": "C2/m", "property": "electric field gradients and quadrupole couplings", "method": {"name": "r²SCAN", "program": "dft", "known_error": "In our tests on 74 crystals, 83 quadrupole couplings of various elements lay typically 10% from the measured ones, and within 25% four times in five, though small ones can be far off."}, "notes": ["The gradients are for atoms at rest. Vzz is the tensor's principal value of largest size. A coupling is the size of eQVzz/h, for the isotope's tabulated quadrupole moment Q (Stone, IAEA, INDC(NDS)-0833, 2021). A site's number counts its element's sites in the structure's order."], "caution": "Some of these results are doubtful; see the notes after them.", "values": {"sites": {"Mg1": {"Vzz_1e21_V_per_m2": 2.19, "asymmetry": 0.56, "isotope": "25Mg", "quadrupole_coupling_size_MHz": 10.5, "highest_NQR_line_MHz": 3.0}, "Mg2": {"Vzz_1e21_V_per_m2": -0.87, "asymmetry": 0.18, "isotope": "25Mg", "quadrupole_coupling_size_MHz": 4.18, "highest_NQR_line_MHz": 1.25}, "Mg3": {"Vzz_1e21_V_per_m2": -0.31, "asymmetry": 0.13, "isotope": "25Mg", "quadrupole_coupling_size_MHz": 1.5, "highest_NQR_line_MHz": 0.448}, "Mg4": {"Vzz_1e21_V_per_m2": -1.32, "asymmetry": 0.95, "isotope": "25Mg", "quadrupole_coupling_size_MHz": 6.33, "highest_NQR_line_MHz": 1.69}, "Rh": {"Vzz_1e21_V_per_m2": -3.65, "asymmetry": 0.07}, "Ga": {"Vzz_1e21_V_per_m2": 3.63, "asymmetry": 0.7, "Vzz_axis": "at 77° to its shortest bond (to Mg)", "isotope": "69Ga", "quadrupole_coupling_size_MHz": 15.0, "highest_NQR_line_MHz": 8.11}}}, "structure": {"cell": {"a": 15.328, "b": 4.557, "c": 6.692, "beta": 113.96}, "sites": [["Mg", "4i", 0.1026, 0, 0.4281], ["Mg", "4i", 0.1589, 0, 0.9247], ["Mg", "4i", 0.3173, 0, 0.748], ["Mg", "4i", 0.48, 0, 0.2101], ["Rh", "2a", 0, 0, 0], ["Ga", "4i", 0.3188, 0, 0.3238]], "relaxed_in": "r²SCAN", "starting_structure": "a calculated one from the Alexandria database"}, "ground_state": {"method": "r²SCAN", "program": "dft", "energy_above_hull_meV_per_atom": 38, "magnetic_order": "none"}, "notes_on_the_results": {"notes": ["By Löwdin's projections, Ga's p orbital along the axis of Vzz holds 1.23 electrons, and the two across it 1.32 each on average. These counts move charge from anions to cations, so they compare only between sites with like neighbours, and to about 0.03 electron. In our tests an imbalance of under 0.2 electron followed the gradient poorly.", "At Mg1, Mg2, Mg3, Mg4 and Rh, a coarser mesh of k-points may change the gradient by up to a quarter, or by 0.04 × 10²¹ V/m² where it is small.", "Where the asymmetry is near 1, Vzz's sign and axis say little."]}, "run_times": {"this_property": ["r²SCAN single point with electric field gradients, 2 runs (11 atoms): 12 s (432 k-points) and 21 s (960 k-points) on 16 vCPUs (AMD EPYC).", "r²SCAN single point (11 atoms, 432 k-points): 17 s on 16 vCPUs (AMD EPYC).", "Together these used 13 vCPU-minutes."]}}